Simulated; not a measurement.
{"formula": "Hf3Co2Rh", "space_group": "P4/mmm", "property": "magnetic moments under pressure", "method": {"name": "r²SCAN, from cells of slightly less and more volume with the shape and atoms relaxed, at 0 K", "program": "dft", "known_error": "In our tests of r²SCAN on three strongly magnetic metals, the net moment's fall with pressure was within 12% of the measured one in two of them, but three times too small in YFe₂, and in 29 crystals whose d ln m/d ln V was 1 or more, another meta-GGA found no magnetic order in half, and typically differed by a factor of two in the rest."}, "notes": ["The values leave out spin–orbit coupling.", "The remaining notes are on the crystal's structure and ground state.", "r²SCAN puts the magnetic metals Cr, Fe and Co too low in energy beside many of their compounds, so one that has been made can seem unstable, most of all where that element is among its competing phases.", "r²SCAN can give a metal moments that are too large, or that the real one lacks, and can choose the wrong order."], "values": {"log_moment_slope_with_log_volume": 1.45, "hydrostatic_bulk_modulus_GPa": 163}, "structure": {"cell": {"a": 3.209, "c": 9.545}, "sites": [["Hf", "1a", 0, 0, 0], ["Hf", "2g", 0, 0, 0.3278], ["Co", "2h", 0.5, 0.5, 0.167], ["Rh", "1d", 0.5, 0.5, 0.5]], "relaxed_in": "r²SCAN", "starting_structure": "a calculated one from the Alexandria database"}, "ground_state": {"method": "r²SCAN", "program": "dft", "energy_above_hull_meV_per_atom": 18, "magnetic_order": "ferromagnetic"}, "notes_on_the_results": {"notes": ["With 2% less and more volume (steps of 0.02 in ln V), and the shape and atoms relaxed, in the same magnetic order, the pressure changes by +3.40 and −3.14 GPa, which is a bulk modulus of 163 GPa. Each 1% of volume changes a by 0.34% and c by 0.32%.", "The integral of the spin density's size, which is 0.65 μB per atom, changes by −2.89% when squeezed and by +2.92% when stretched, so d ln m/d ln V is 1.45. The net moment changes by −0.003 and +0.004 μB per formula unit."]}, "run_times": {"this_property": ["r²SCAN relaxation in a fixed cell, 7 runs (6 atoms, 968 k-points, spin-polarised): from 13 s (2 steps) to 22 s (3 steps) on 16 vCPUs (AMD EPYC), summing to 2.0 min."]}}